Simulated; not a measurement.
{"material": "amorphous Ta₀.₇Si₀.₃O₂.₀₁N₀.₂₂ on GaN", "family": "amorphous insulators on GaN and silicon carbide", "design": {"channel": "GaN", "host": "Ta", "guest": "Si", "share": 0.3, "nitrogen": 0.1}, "what": "one periodic stack of amorphous Ta₀.₇Si₀.₃O₂.₀₁N₀.₂₂ and GaN(0001), with two interfaces", "formula": "Ga120Ta23H18N129O73Si10", "method": "Quenched from the melt with the learned potential PET-MAD, and partly relaxed in r²SCAN with the channel's inner planes held. The barriers use this stack's line-up, HSE06 edges for the channel, and dielectric-dependent PBE0 edges for the vibrating glass. The channel is two mirrored halves, whose backs are capped with hydrogen and face each other across a gap.", "check_against_measurements": {"summary": "Barriers for holes were compared with 18 photoemission values from three groups, mostly of simple oxides on GaN. A change of insulator within one group's values was 0.63 eV off, against 1.03 eV for predicting no change, but among the metal oxides alone it was hardly better than predicting no change. Barriers for electrons failed the same check (1.6 eV off, no better than no change), and oxynitrides, the interface's own dipole and the other properties are unchecked.", "properties": {"barrier for holes": {"bar": "missed, with an error in a change of 0.63 eV, where 0.5 was allowed and predicting no change gives 1.03", "least_change_taken_as_resolved": "0.65 eV"}}, "failed": {"barrier for electrons": "an error in a change of 1.63 eV, against a bar of 0.50 and 1.60 for predicting no change"}}, "known_limit": "Against 12 measured cases on GaN and SiC, ten of this method's conduction edges were within about 0.8 eV, as often high as low. MgO's was about 3 eV too low, and that of an oxide of Al and Ti 1.5 eV too high. So a change in the barrier for electrons between insulators was no better than predicting none.", "caveats": ["By our own rule, a cell is partly crystallised if its cations' strongest Bragg peak is over half a perfect crystal's. Glassy ones have 0.15 to 0.4 of it, and some lie between.", "The hybrid's gaps of these glasses can miss those of real films by about 2 eV either way. Silica's is 9.9 eV against a measured 8.9 (Afanas'ev and Stesmans, 2000), and MgO's barriers on GaN are 2.3 eV for holes and 0.1 for electrons, against a measured 1.2 and 2.8 (Supardan and colleagues, 2019)."], "against_photoemission": "This very pair wasn't compared. In the check's Ta₂O₅ on GaN, the insulator's conduction edge over the channel's valence edge is 0.78 eV above one group's measured value, and the barrier for holes is 0.44 eV above one group's measured value. Nitrogen moves the valence edge, and this design may miss by another amount.", "quench_ps": 13.8, "partly_crystallised": false, "strongest_bragg_peak_of_the_cations": 0.244, "barriers_ev": {"electrons": 1.573, "holes": 0.846}, "r2scan_gap_at_one_k_point_ev": 1.935, "largest_force_left_ev_angstrom": 0.144, "structure_from_learned_potential": {"lattice_angstrom": [[9.567, 5.524, 0.0], [-9.567, 5.524, 0.0], [0.0, 0.0, 46.657]], "sites_fractional": [["Ga", 0.9901, 0.4897, 0.6012], ["Ga", 0.1644, 0.8288, 0.6015], ["Ga", 0.9967, 0.9951, 0.6011], ["Ga", 0.1653, 0.3374, 0.601], ["Ga", 0.3378, 0.6683, 0.6025], ["Ga", 0.3317, 0.1601, 0.6037], ["Ga", 0.4945, 0.4976, 0.602], ["Ga", 0.6628, 0.8371, 0.6014], ["Ga", 0.4988, 0.9986, 0.6004], ["Ga", 0.6718, 0.3362, 0.5963], ["Ga", 0.8306, 0.6671, 0.6017], ["Ga", 0.8393, 0.1683, 0.6004], ["N", 0.163, 0.6587, 0.5898], ["N", 0.3312, 0.9968, 0.587], ["N", 0.1671, 0.167, 0.59], ["N", 0.3324, 0.5006, 0.5871], ["N", 0.4989, 0.835, 0.5866], ["N", 0.4995, 0.3304, 0.5892], ["N", 0.6617, 0.6672, 0.5893], ["N", 0.8315, 0.9984, 0.5866], ["N", 0.6691, 0.1668, 0.5886], ["N", 0.8327, 0.5037, 0.5861], ["N", 0.9991, 0.8297, 0.5878], ["N", 0.0004, 0.3315, 0.5858], ["Ga", 0.1667, 0.6655, 0.5466], ["Ga", 0.3328, 0.9996, 0.5457], ["Ga", 0.1668, 0.1668, 0.5466], ["Ga", 0.333, 0.5005, 0.5457], ["Ga", 0.4999, 0.8331, 0.5453], ["Ga", 0.4984, 0.3327, 0.5458], ["Ga", 0.6659, 0.667, 0.5464], ["Ga", 0.833, 0.9995, 0.5454], ["Ga", 0.6671, 0.1655, 0.5453], ["Ga", 0.8346, 0.5017, 0.5446], ["Ga", 0.0002, 0.8328, 0.5458], ["Ga", 0.0004, 0.3331, 0.5449], ["N", 0.0, 0.5, 0.532], ["N", 0.1667, 0.8333, 0.532], ["N", 0.0, 0.0, 0.532], ["N", 0.1667, 0.3333, 0.532], ["N", 0.3333, 0.6667, 0.532], ["N", 0.3333, 0.1667, 0.532], ["N", 0.5, 0.5, 0.532], ["N", 0.6667, 0.8333, 0.532], ["N", 0.5, 0.0, 0.532], ["N", 0.6667, 0.3333, 0.532], ["N", 0.8333, 0.6667, 0.532], ["N", 0.8333, 0.1667, 0.532], ["Ga", 0.0, 0.5, 0.49], ["Ga", 0.1667, 0.8333, 0.49], ["Ga", 0.0, 0.0, 0.49], ["Ga", 0.1667, 0.3333, 0.49], ["Ga", 0.3333, 0.6667, 0.49], ["Ga", 0.3333, 0.1667, 0.49], ["Ga", 0.5, 0.5, 0.49], ["Ga", 0.6667, 0.8333, 0.49], ["Ga", 0.5, 0.0, 0.49], ["Ga", 0.6667, 0.3333, 0.49], ["Ga", 0.8333, 0.6667, 0.49], ["Ga", 0.8333, 0.1667, 0.49], ["N", 0.1667, 0.6667, 0.4763], ["N", 0.3333, 1.0, 0.4763], ["N", 0.1667, 0.1667, 0.4763], ["N", 0.3333, 0.5, 0.4763], ["N", 0.5, 0.8333, 0.4763], ["N", 0.5, 0.3333, 0.4763], ["N", 0.6667, 0.6667, 0.4763], ["N", 0.8333, 1.0, 0.4763], ["N", 0.6667, 0.1667, 0.4763], ["N", 0.8333, 0.5, 0.4763], ["N", 0.0, 0.8333, 0.4763], ["N", 1.0, 0.3333, 0.4763], ["Ga", 0.1667, 0.6667, 0.4344], ["Ga", 0.3333, 1.0, 0.4344], ["Ga", 0.1667, 0.1667, 0.4344], ["Ga", 0.3333, 0.5, 0.4344], ["Ga", 0.5, 0.8333, 0.4344], ["Ga", 0.5, 0.3333, 0.4344], ["Ga", 0.6667, 0.6667, 0.4344], ["Ga", 0.8333, 1.0, 0.4344], ["Ga", 0.6667, 0.1667, 0.4344], ["Ga", 0.8333, 0.5, 0.4344], ["Ga", 0.0, 0.8333, 0.4344], ["Ga", 1.0, 0.3333, 0.4344], ["N", 0.0, 0.5, 0.4206], ["N", 0.1667, 0.8333, 0.4206], ["N", 0.0, 0.0, 0.4206], ["N", 0.1667, 0.3333, 0.4206], ["N", 0.3333, 0.6667, 0.4206], ["N", 0.3333, 0.1667, 0.4206], ["N", 0.5, 0.5, 0.4206], ["N", 0.6667, 0.8333, 0.4206], ["N", 0.5, 0.0, 0.4206], ["N", 0.6667, 0.3333, 0.4206], ["N", 0.8333, 0.6667, 0.4206], ["N", 0.8333, 0.1667, 0.4206], ["Ga", 0.0, 0.5, 0.3787], ["Ga", 0.1667, 0.8333, 0.3787], ["Ga", 0.0, 0.0, 0.3787], ["Ga", 0.1667, 0.3333, 0.3787], ["Ga", 0.3333, 0.6667, 0.3787], ["Ga", 0.3333, 0.1667, 0.3787], ["Ga", 0.5, 0.5, 0.3787], ["Ga", 0.6667, 0.8333, 0.3787], ["Ga", 0.5, 0.0, 0.3787], ["Ga", 0.6667, 0.3333, 0.3787], ["Ga", 0.8333, 0.6667, 0.3787], ["Ga", 0.8333, 0.1667, 0.3787], ["N", 0.1667, 0.6667, 0.365], ["N", 0.3333, 1.0, 0.365], ["N", 0.1667, 0.1667, 0.365], ["N", 0.3333, 0.5, 0.365], ["N", 0.5, 0.8333, 0.365], ["N", 0.5, 0.3333, 0.365], ["N", 0.6667, 0.6667, 0.365], ["N", 0.8333, 1.0, 0.365], ["N", 0.6667, 0.1667, 0.365], ["N", 0.8333, 0.5, 0.365], ["N", 0.0, 0.8333, 0.365], ["N", 1.0, 0.3333, 0.365], ["H", 0.3333, 1.0, 0.3431], ["H", 0.1667, 0.1667, 0.3431], ["H", 0.3333, 0.5, 0.3431], ["H", 0.5, 0.8333, 0.3431], ["H", 0.6667, 0.6667, 0.3431], ["H", 0.6667, 0.1667, 0.3431], ["H", 0.8333, 0.5, 0.3431], ["H", 0.0, 0.8333, 0.3431], ["H", 1.0, 0.3333, 0.3431], ["Ga", 0.0011, 0.5004, 0.001], ["Ga", 0.1711, 0.8355, 0.0017], ["Ga", 0.9995, 0.0022, 0.9991], ["Ga", 0.1696, 0.3363, 1.0], ["Ga", 0.3344, 0.6697, 0.9988], ["Ga", 0.3316, 0.1668, 0.9988], ["Ga", 0.5023, 0.5009, 0.0007], ["Ga", 0.6615, 0.83, 0.0008], ["Ga", 0.4995, 0.0005, 0.0008], ["Ga", 0.6699, 0.3363, 0.9999], ["Ga", 0.8359, 0.6707, 0.0], ["Ga", 0.8302, 0.1646, 0.9998], ["N", 0.1669, 0.6645, 0.0143], ["N", 0.3353, 0.0056, 0.0147], ["N", 0.1649, 0.1684, 0.0138], ["N", 0.3372, 0.5047, 0.0133], ["N", 0.4978, 0.8324, 0.0145], ["N", 0.5009, 0.3333, 0.0128], ["N", 0.6677, 0.6652, 0.0147], ["N", 0.8309, 0.9983, 0.0127], ["N", 0.6663, 0.1678, 0.0138], ["N", 0.8363, 0.5045, 0.0137], ["N", 0.0023, 0.8365, 0.0131], ["N", 0.9997, 0.331, 0.0134], ["Ga", 0.1672, 0.6662, 0.0558], ["Ga", 0.334, 0.0014, 0.0558], ["Ga", 0.1666, 0.1668, 0.0553], ["Ga", 0.3341, 0.5013, 0.0554], ["Ga", 0.4993, 0.8328, 0.0558], ["Ga", 0.4999, 0.3328, 0.0552], ["Ga", 0.6668, 0.6662, 0.0559], ["Ga", 0.8333, 0.9998, 0.0551], ["Ga", 0.6664, 0.1666, 0.0555], ["Ga", 0.8338, 0.5009, 0.0556], ["Ga", 0.0003, 0.8339, 0.0553], ["Ga", 0.0002, 0.3327, 0.0554], ["N", 0.0, 0.5, 0.0694], ["N", 0.1667, 0.8333, 0.0694], ["N", 0.0, 0.0, 0.0694], ["N", 0.1667, 0.3333, 0.0694], ["N", 0.3333, 0.6667, 0.0694], ["N", 0.3333, 0.1667, 0.0694], ["N", 0.5, 0.5, 0.0694], ["N", 0.6667, 0.8333, 0.0694], ["N", 0.5, 0.0, 0.0694], ["N", 0.6667, 0.3333, 0.0694], ["N", 0.8333, 0.6667, 0.0694], ["N", 0.8333, 0.1667, 0.0694], ["Ga", 0.0, 0.5, 0.1113], ["Ga", 0.1667, 0.8333, 0.1113], ["Ga", 0.0, 0.0, 0.1113], ["Ga", 0.1667, 0.3333, 0.1113], ["Ga", 0.3333, 0.6667, 0.1113], ["Ga", 0.3333, 0.1667, 0.1113], ["Ga", 0.5, 0.5, 0.1113], ["Ga", 0.6667, 0.8333, 0.1113], ["Ga", 0.5, 0.0, 0.1113], ["Ga", 0.6667, 0.3333, 0.1113], ["Ga", 0.8333, 0.6667, 0.1113], ["Ga", 0.8333, 0.1667, 0.1113], ["N", 0.1667, 0.6667, 0.1251], ["N", 0.3333, 1.0, 0.1251], ["N", 0.1667, 0.1667, 0.1251], ["N", 0.3333, 0.5, 0.1251], ["N", 0.5, 0.8333, 0.1251], ["N", 0.5, 0.3333, 0.1251], ["N", 0.6667, 0.6667, 0.1251], ["N", 0.8333, 1.0, 0.1251], ["N", 0.6667, 0.1667, 0.1251], ["N", 0.8333, 0.5, 0.1251], ["N", 0.0, 0.8333, 0.1251], ["N", 1.0, 0.3333, 0.1251], ["Ga", 0.1667, 0.6667, 0.167], ["Ga", 0.3333, 1.0, 0.167], ["Ga", 0.1667, 0.1667, 0.167], ["Ga", 0.3333, 0.5, 0.167], ["Ga", 0.5, 0.8333, 0.167], ["Ga", 0.5, 0.3333, 0.167], ["Ga", 0.6667, 0.6667, 0.167], ["Ga", 0.8333, 1.0, 0.167], ["Ga", 0.6667, 0.1667, 0.167], ["Ga", 0.8333, 0.5, 0.167], ["Ga", 0.0, 0.8333, 0.167], ["Ga", 1.0, 0.3333, 0.167], ["N", 0.0, 0.5, 0.1807], ["N", 0.1667, 0.8333, 0.1807], ["N", 0.0, 0.0, 0.1807], ["N", 0.1667, 0.3333, 0.1807], ["N", 0.3333, 0.6667, 0.1807], ["N", 0.3333, 0.1667, 0.1807], ["N", 0.5, 0.5, 0.1807], ["N", 0.6667, 0.8333, 0.1807], ["N", 0.5, 0.0, 0.1807], ["N", 0.6667, 0.3333, 0.1807], ["N", 0.8333, 0.6667, 0.1807], ["N", 0.8333, 0.1667, 0.1807], ["Ga", 0.0, 0.5, 0.2227], ["Ga", 0.1667, 0.8333, 0.2227], ["Ga", 0.0, 0.0, 0.2227], ["Ga", 0.1667, 0.3333, 0.2227], ["Ga", 0.3333, 0.6667, 0.2227], ["Ga", 0.3333, 0.1667, 0.2227], ["Ga", 0.5, 0.5, 0.2227], ["Ga", 0.6667, 0.8333, 0.2227], ["Ga", 0.5, 0.0, 0.2227], ["Ga", 0.6667, 0.3333, 0.2227], ["Ga", 0.8333, 0.6667, 0.2227], ["Ga", 0.8333, 0.1667, 0.2227], ["N", 0.1667, 0.6667, 0.2364], ["N", 0.3333, 1.0, 0.2364], ["N", 0.1667, 0.1667, 0.2364], ["N", 0.3333, 0.5, 0.2364], ["N", 0.5, 0.8333, 0.2364], ["N", 0.5, 0.3333, 0.2364], ["N", 0.6667, 0.6667, 0.2364], ["N", 0.8333, 1.0, 0.2364], ["N", 0.6667, 0.1667, 0.2364], ["N", 0.8333, 0.5, 0.2364], ["N", 0.0, 0.8333, 0.2364], ["N", 1.0, 0.3333, 0.2364], ["H", 0.3333, 1.0, 0.2582], ["H", 0.1667, 0.1667, 0.2582], ["H", 0.3333, 0.5, 0.2582], ["H", 0.5, 0.8333, 0.2582], ["H", 0.6667, 0.6667, 0.2582], ["H", 0.6667, 0.1667, 0.2582], ["H", 0.8333, 0.5, 0.2582], ["H", 0.0, 0.8333, 0.2582], ["H", 1.0, 0.3333, 0.2582], ["O", 0.5221, 0.5086, 0.9582], ["Ta", 0.1017, 0.6238, 0.8258], ["Ta", 0.3072, 0.4265, 0.6674], ["O", 0.2115, 0.384, 0.9612], ["Ta", 0.3385, 0.3103, 0.773], ["O", 0.8882, 0.2121, 0.8003], ["O", 0.3441, 0.8816, 0.9146], ["O", 0.1118, 0.3377, 0.6911], ["O", 0.3652, 0.0499, 0.6994], ["O", 0.0514, 0.4327, 0.8434], ["O", 0.6771, 0.5136, 0.8611], ["O", 0.4043, 0.6924, 0.6396], ["O", 0.3218, 0.2867, 0.6869], ["O", 0.6501, 0.2036, 0.8029], ["O", 0.0983, 0.4822, 0.7343], ["Ta", 0.1784, 0.8059, 0.891], ["O", 0.332, 0.1186, 0.642], ["N", 0.6817, 0.6118, 0.7305], ["Ta", 0.6091, 0.3496, 0.8815], ["O", 0.1821, 0.1916, 0.9162], ["O", 0.1529, 0.3783, 0.6401], ["N", 0.6574, 0.4287, 0.6877], ["O", 0.775, 0.6384, 0.7912], ["Ta", 0.839, 0.326, 0.9397], ["Ta", 0.5145, 0.7741, 0.6738], ["O", 0.2307, 0.3254, 0.7385], ["N", 0.2029, 0.0889, 0.7589], ["O", 0.4512, 0.282, 0.8023], ["Ta", 0.7576, 0.6215, 0.6781], ["Si", 0.3379, 0.6094, 0.7832], ["O", 0.8416, 0.4737, 0.7389], ["O", 0.1944, 0.9821, 0.8726], ["Si", 0.0383, 0.9806, 0.7416], ["O", 0.9471, 0.9521, 0.6389], ["O", 0.9621, 0.713, 0.8944], ["Ta", 0.91, 0.8179, 0.9155], ["O", 0.7143, 0.3575, 0.9615], ["Ta", 0.7814, 0.0473, 0.7224], ["O", 0.0006, 0.4757, 0.961], ["Ta", 0.6544, 0.4297, 0.7276], ["O", 0.2037, 0.8388, 0.9639], ["Si", 0.6008, 0.8042, 0.808], ["O", 0.1426, 0.0102, 0.8156], ["O", 0.6291, 0.7819, 0.963], ["O", 0.9201, 0.8272, 0.8412], ["Ta", 0.0669, 0.0057, 0.8513], ["O", 0.3595, 0.6979, 0.7535], ["Ta", 0.3377, 0.9674, 0.6601], ["O", 0.3064, 0.4817, 0.9131], ["Ta", 0.3835, 0.8438, 0.7288], ["O", 0.8933, 0.3923, 0.634], ["O", 0.5347, 0.2217, 0.8513], ["Ta", 0.7821, 0.752, 0.7577], ["O", 0.3136, 0.6839, 0.9577], ["O", 0.6772, 0.8908, 0.6413], ["O", 0.8132, 0.6904, 0.9605], ["O", 0.479, 0.348, 0.9063], ["Si", 0.3397, 0.8474, 0.9489], ["O", 0.4315, 0.7242, 0.8077], ["O", 0.9324, 0.9456, 0.8889], ["O", 0.9563, 0.2095, 0.7361], ["Ta", 0.2351, 0.945, 0.7869], ["Ta", 0.0143, 0.5869, 0.7175], ["O", 0.1899, 0.2778, 0.799], ["Si", 0.8409, 0.9946, 0.6526], ["O", 0.7005, 0.0793, 0.7583], ["O", 0.388, 0.0233, 0.8132], ["O", 0.6477, 0.7821, 0.7764], ["O", 0.6482, 0.7112, 0.6781], ["Ta", 0.1641, 0.5024, 0.9314], ["O", 0.6654, 0.9722, 0.812], ["O", 0.7041, 0.6999, 0.9159], ["O", 0.9271, 0.6864, 0.6981], ["Ta", 0.3029, 0.1627, 0.717], ["O", 0.0075, 0.0147, 0.9591], ["N", 0.8667, 0.9472, 0.7417], ["N", 0.2039, 0.7391, 0.8566], ["O", 0.1048, 0.0291, 0.7096], ["O", 0.8169, 0.1749, 0.9599], ["Si", 0.7213, 0.1125, 0.7919], ["O", 0.0174, 0.5117, 0.6821], ["O", 0.4387, 0.4542, 0.6398], ["O", 0.1401, 0.6341, 0.9121], ["Si", 0.154, 0.0726, 0.9411], ["O", 0.9931, 0.8266, 0.7563], ["Si", 0.658, 0.6659, 0.9494], ["O", 0.4008, 0.5049, 0.778], ["O", 0.1788, 0.7536, 0.7248], ["O", 0.8162, 0.2216, 0.6918], ["O", 0.8452, 0.0035, 0.6864], ["O", 0.0481, 0.1703, 0.8472], ["Ta", 0.9528, 0.3284, 0.6662], ["O", 0.4951, 0.9954, 0.6403], ["O", 0.0006, 0.3517, 0.9165], ["O", 0.8799, 0.1506, 0.6396], ["Ta", 0.339, 0.3467, 0.9342], ["O", 0.4838, 0.9673, 0.9625], ["N", 0.3055, 0.1831, 0.9595], ["Ta", 0.7829, 0.6515, 0.8307], ["O", 0.3862, 0.5871, 0.6902], ["O", 0.1142, 0.9252, 0.9252], ["Si", 0.1005, 0.3406, 0.7268], ["O", 0.914, 0.5821, 0.8316], ["O", 0.3756, 0.9624, 0.7563], ["Si", 0.5067, 0.1842, 0.8165], ["O", 0.3574, 0.8204, 0.6845], ["N", 0.5771, 0.898, 0.7114], ["O", 0.1821, 0.8303, 0.6409], ["N", 0.4633, 0.2943, 0.742], ["O", 0.1818, 0.5191, 0.7984], ["N", 0.1511, 0.7581, 0.7952], ["Ta", 0.0575, 0.3017, 0.8197], ["O", 0.8025, 0.6262, 0.6397], ["O", 0.7348, 0.3241, 0.9036], ["O", 0.6549, 0.7281, 0.8303]]}, "structure_after_r2scan": {"lattice_angstrom": [[9.567, 5.524, 0.0], [-9.567, 5.524, 0.0], [0.0, 0.0, 46.657]], "sites_fractional": [["Ga", 0.9901, 0.4889, 0.6014], ["Ga", 0.1663, 0.8294, 0.602], ["Ga", 0.9978, 0.9952, 0.6013], ["Ga", 0.1663, 0.3379, 0.6005], ["Ga", 0.3382, 0.6667, 0.603], ["Ga", 0.3344, 0.1614, 0.6031], ["Ga", 0.4961, 0.4971, 0.6018], ["Ga", 0.6639, 0.8368, 0.6015], ["Ga", 0.4997, 0.9987, 0.6004], ["Ga", 0.6759, 0.3367, 0.5979], ["Ga", 0.8319, 0.6673, 0.6023], ["Ga", 0.8399, 0.1682, 0.6006], ["N", 0.1639, 0.6585, 0.59], ["N", 0.3323, 0.9965, 0.5867], ["N", 0.1681, 0.1671, 0.5897], ["N", 0.334, 0.5006, 0.5868], ["N", 0.4994, 0.8339, 0.5869], ["N", 0.503, 0.331, 0.589], ["N", 0.6634, 0.6674, 0.5892], ["N", 0.8324, 0.9984, 0.5866], ["N", 0.6702, 0.1666, 0.5884], ["N", 0.8341, 0.5048, 0.5862], ["N", 0.0006, 0.8301, 0.588], ["N", 0.0004, 0.331, 0.5857], ["Ga", 0.1667, 0.6654, 0.5469], ["Ga", 0.3328, 0.9994, 0.5457], ["Ga", 0.1669, 0.1668, 0.5467], ["Ga", 0.3333, 0.5006, 0.5456], ["Ga", 0.4998, 0.8329, 0.5456], ["Ga", 0.4995, 0.3328, 0.5461], ["Ga", 0.6662, 0.6671, 0.5466], ["Ga", 0.8331, 0.9995, 0.5455], ["Ga", 0.6672, 0.1658, 0.5455], ["Ga", 0.8343, 0.5017, 0.5449], ["Ga", 0.0003, 0.8327, 0.5461], ["Ga", 0.0003, 0.3331, 0.5449], ["N", 0.0, 0.5, 0.532], ["N", 0.1667, 0.8333, 0.532], ["N", 0.0, 0.0, 0.532], ["N", 0.1667, 0.3333, 0.532], ["N", 0.3333, 0.6667, 0.532], ["N", 0.3333, 0.1667, 0.532], ["N", 0.5, 0.5, 0.532], ["N", 0.6667, 0.8333, 0.532], ["N", 0.5, 0.0, 0.532], ["N", 0.6667, 0.3333, 0.532], ["N", 0.8333, 0.6667, 0.532], ["N", 0.8333, 0.1667, 0.532], ["Ga", 0.0, 0.5, 0.49], ["Ga", 0.1667, 0.8333, 0.49], ["Ga", 0.0, 0.0, 0.49], ["Ga", 0.1667, 0.3333, 0.49], ["Ga", 0.3333, 0.6667, 0.49], ["Ga", 0.3333, 0.1667, 0.49], ["Ga", 0.5, 0.5, 0.49], ["Ga", 0.6667, 0.8333, 0.49], ["Ga", 0.5, 0.0, 0.49], ["Ga", 0.6667, 0.3333, 0.49], ["Ga", 0.8333, 0.6667, 0.49], ["Ga", 0.8333, 0.1667, 0.49], ["N", 0.1667, 0.6667, 0.4763], ["N", 0.3333, 1.0, 0.4763], ["N", 0.1667, 0.1667, 0.4763], ["N", 0.3333, 0.5, 0.4763], ["N", 0.5, 0.8333, 0.4763], ["N", 0.5, 0.3333, 0.4763], ["N", 0.6667, 0.6667, 0.4763], ["N", 0.8333, 1.0, 0.4763], ["N", 0.6667, 0.1667, 0.4763], ["N", 0.8333, 0.5, 0.4763], ["N", 0.0, 0.8333, 0.4763], ["N", 1.0, 0.3333, 0.4763], ["Ga", 0.1667, 0.6667, 0.4344], ["Ga", 0.3333, 1.0, 0.4344], ["Ga", 0.1667, 0.1667, 0.4344], ["Ga", 0.3333, 0.5, 0.4344], ["Ga", 0.5, 0.8333, 0.4344], ["Ga", 0.5, 0.3333, 0.4344], ["Ga", 0.6667, 0.6667, 0.4344], ["Ga", 0.8333, 1.0, 0.4344], ["Ga", 0.6667, 0.1667, 0.4344], ["Ga", 0.8333, 0.5, 0.4344], ["Ga", 0.0, 0.8333, 0.4344], ["Ga", 1.0, 0.3333, 0.4344], ["N", 0.0, 0.5, 0.4206], ["N", 0.1667, 0.8333, 0.4206], ["N", 0.0, 0.0, 0.4206], ["N", 0.1667, 0.3333, 0.4206], ["N", 0.3333, 0.6667, 0.4206], ["N", 0.3333, 0.1667, 0.4206], ["N", 0.5, 0.5, 0.4206], ["N", 0.6667, 0.8333, 0.4206], ["N", 0.5, 0.0, 0.4206], ["N", 0.6667, 0.3333, 0.4206], ["N", 0.8333, 0.6667, 0.4206], ["N", 0.8333, 0.1667, 0.4206], ["Ga", 0.0, 0.5, 0.3787], ["Ga", 0.1667, 0.8333, 0.3787], ["Ga", 0.0, 0.0, 0.3787], ["Ga", 0.1667, 0.3333, 0.3787], ["Ga", 0.3333, 0.6667, 0.3787], ["Ga", 0.3333, 0.1667, 0.3787], ["Ga", 0.5, 0.5, 0.3787], ["Ga", 0.6667, 0.8333, 0.3787], ["Ga", 0.5, 0.0, 0.3787], ["Ga", 0.6667, 0.3333, 0.3787], ["Ga", 0.8333, 0.6667, 0.3787], ["Ga", 0.8333, 0.1667, 0.3787], ["N", 0.1667, 0.6667, 0.365], ["N", 0.3333, 1.0, 0.365], ["N", 0.1667, 0.1667, 0.365], ["N", 0.3333, 0.5, 0.365], ["N", 0.5, 0.8333, 0.365], ["N", 0.5, 0.3333, 0.365], ["N", 0.6667, 0.6667, 0.365], ["N", 0.8333, 1.0, 0.365], ["N", 0.6667, 0.1667, 0.365], ["N", 0.8333, 0.5, 0.365], ["N", 0.0, 0.8333, 0.365], ["N", 1.0, 0.3333, 0.365], ["H", 0.3333, 1.0, 0.3431], ["H", 0.1667, 0.1667, 0.3431], ["H", 0.3333, 0.5, 0.3431], ["H", 0.5, 0.8333, 0.3431], ["H", 0.6667, 0.6667, 0.3431], ["H", 0.6667, 0.1667, 0.3431], ["H", 0.8333, 0.5, 0.3431], ["H", 0.0, 0.8333, 0.3431], ["H", 1.0, 0.3333, 0.3431], ["Ga", 0.0001, 0.5003, 0.0008], ["Ga", 0.1702, 0.8361, 0.0013], ["Ga", 0.9999, 0.0051, 0.0002], ["Ga", 0.1692, 0.3365, 0.9998], ["Ga", 0.3338, 0.67, 0.9986], ["Ga", 0.3309, 0.1675, 0.9984], ["Ga", 0.5017, 0.5012, 0.0003], ["Ga", 0.6614, 0.8306, 0.0004], ["Ga", 0.4988, 0.0008, 0.0005], ["Ga", 0.6696, 0.3368, 0.9998], ["Ga", 0.8356, 0.6718, 0.9997], ["Ga", 0.8298, 0.1645, 0.9999], ["N", 0.1666, 0.6651, 0.014], ["N", 0.3347, 0.0058, 0.0144], ["N", 0.1665, 0.1708, 0.0143], ["N", 0.3371, 0.5054, 0.0131], ["N", 0.4975, 0.8327, 0.0142], ["N", 0.5008, 0.3342, 0.0126], ["N", 0.6672, 0.6656, 0.0144], ["N", 0.8295, 0.9984, 0.0131], ["N", 0.6657, 0.1681, 0.0137], ["N", 0.8362, 0.5055, 0.0136], ["N", 0.002, 0.8374, 0.0131], ["N", 0.9993, 0.3315, 0.0133], ["Ga", 0.1671, 0.6664, 0.0557], ["Ga", 0.3339, 0.0016, 0.0556], ["Ga", 0.1671, 0.1675, 0.0555], ["Ga", 0.3341, 0.5014, 0.0553], ["Ga", 0.4993, 0.8328, 0.0556], ["Ga", 0.4997, 0.3329, 0.055], ["Ga", 0.6667, 0.6663, 0.0558], ["Ga", 0.8327, 0.9998, 0.0553], ["Ga", 0.6662, 0.1666, 0.0555], ["Ga", 0.8338, 0.5012, 0.0555], ["Ga", 0.0002, 0.8338, 0.0553], ["Ga", 0.0002, 0.3328, 0.0554], ["N", 0.0, 0.5, 0.0694], ["N", 0.1667, 0.8333, 0.0694], ["N", 0.0, 0.0, 0.0694], ["N", 0.1667, 0.3333, 0.0694], ["N", 0.3333, 0.6667, 0.0694], ["N", 0.3333, 0.1667, 0.0694], ["N", 0.5, 0.5, 0.0694], ["N", 0.6667, 0.8333, 0.0694], ["N", 0.5, 0.0, 0.0694], ["N", 0.6667, 0.3333, 0.0694], ["N", 0.8333, 0.6667, 0.0694], ["N", 0.8333, 0.1667, 0.0694], ["Ga", 0.0, 0.5, 0.1113], ["Ga", 0.1667, 0.8333, 0.1113], ["Ga", 0.0, 0.0, 0.1113], ["Ga", 0.1667, 0.3333, 0.1113], ["Ga", 0.3333, 0.6667, 0.1113], ["Ga", 0.3333, 0.1667, 0.1113], ["Ga", 0.5, 0.5, 0.1113], ["Ga", 0.6667, 0.8333, 0.1113], ["Ga", 0.5, 0.0, 0.1113], ["Ga", 0.6667, 0.3333, 0.1113], ["Ga", 0.8333, 0.6667, 0.1113], ["Ga", 0.8333, 0.1667, 0.1113], ["N", 0.1667, 0.6667, 0.1251], ["N", 0.3333, 1.0, 0.1251], ["N", 0.1667, 0.1667, 0.1251], ["N", 0.3333, 0.5, 0.1251], ["N", 0.5, 0.8333, 0.1251], ["N", 0.5, 0.3333, 0.1251], ["N", 0.6667, 0.6667, 0.1251], ["N", 0.8333, 1.0, 0.1251], ["N", 0.6667, 0.1667, 0.1251], ["N", 0.8333, 0.5, 0.1251], ["N", 0.0, 0.8333, 0.1251], ["N", 1.0, 0.3333, 0.1251], ["Ga", 0.1667, 0.6667, 0.167], ["Ga", 0.3333, 1.0, 0.167], ["Ga", 0.1667, 0.1667, 0.167], ["Ga", 0.3333, 0.5, 0.167], ["Ga", 0.5, 0.8333, 0.167], ["Ga", 0.5, 0.3333, 0.167], ["Ga", 0.6667, 0.6667, 0.167], ["Ga", 0.8333, 1.0, 0.167], ["Ga", 0.6667, 0.1667, 0.167], ["Ga", 0.8333, 0.5, 0.167], ["Ga", 0.0, 0.8333, 0.167], ["Ga", 1.0, 0.3333, 0.167], ["N", 0.0, 0.5, 0.1807], ["N", 0.1667, 0.8333, 0.1807], ["N", 0.0, 0.0, 0.1807], ["N", 0.1667, 0.3333, 0.1807], ["N", 0.3333, 0.6667, 0.1807], ["N", 0.3333, 0.1667, 0.1807], ["N", 0.5, 0.5, 0.1807], ["N", 0.6667, 0.8333, 0.1807], ["N", 0.5, 0.0, 0.1807], ["N", 0.6667, 0.3333, 0.1807], ["N", 0.8333, 0.6667, 0.1807], ["N", 0.8333, 0.1667, 0.1807], ["Ga", 0.0, 0.5, 0.2227], ["Ga", 0.1667, 0.8333, 0.2227], ["Ga", 0.0, 0.0, 0.2227], ["Ga", 0.1667, 0.3333, 0.2227], ["Ga", 0.3333, 0.6667, 0.2227], ["Ga", 0.3333, 0.1667, 0.2227], ["Ga", 0.5, 0.5, 0.2227], ["Ga", 0.6667, 0.8333, 0.2227], ["Ga", 0.5, 0.0, 0.2227], ["Ga", 0.6667, 0.3333, 0.2227], ["Ga", 0.8333, 0.6667, 0.2227], ["Ga", 0.8333, 0.1667, 0.2227], ["N", 0.1667, 0.6667, 0.2364], ["N", 0.3333, 1.0, 0.2364], ["N", 0.1667, 0.1667, 0.2364], ["N", 0.3333, 0.5, 0.2364], ["N", 0.5, 0.8333, 0.2364], ["N", 0.5, 0.3333, 0.2364], ["N", 0.6667, 0.6667, 0.2364], ["N", 0.8333, 1.0, 0.2364], ["N", 0.6667, 0.1667, 0.2364], ["N", 0.8333, 0.5, 0.2364], ["N", 0.0, 0.8333, 0.2364], ["N", 1.0, 0.3333, 0.2364], ["H", 0.3333, 1.0, 0.2582], ["H", 0.1667, 0.1667, 0.2582], ["H", 0.3333, 0.5, 0.2582], ["H", 0.5, 0.8333, 0.2582], ["H", 0.6667, 0.6667, 0.2582], ["H", 0.6667, 0.1667, 0.2582], ["H", 0.8333, 0.5, 0.2582], ["H", 0.0, 0.8333, 0.2582], ["H", 1.0, 0.3333, 0.2582], ["O", 0.5203, 0.509, 0.9579], ["Ta", 0.105, 0.6159, 0.8259], ["Ta", 0.3069, 0.4346, 0.666], ["O", 0.2091, 0.3845, 0.961], ["Ta", 0.3399, 0.2997, 0.7731], ["O", 0.8852, 0.2036, 0.8017], ["O", 0.3401, 0.8801, 0.9144], ["O", 0.108, 0.336, 0.6898], ["O", 0.3695, 0.0633, 0.6978], ["O", 0.0598, 0.4305, 0.8437], ["O", 0.6799, 0.5, 0.8608], ["O", 0.3989, 0.6832, 0.6403], ["O", 0.318, 0.2903, 0.6842], ["O", 0.6424, 0.1864, 0.8036], ["O", 0.0995, 0.4781, 0.7334], ["Ta", 0.178, 0.8023, 0.8899], ["O", 0.3393, 0.122, 0.6409], ["N", 0.6962, 0.6182, 0.7296], ["Ta", 0.6007, 0.3362, 0.8813], ["O", 0.1758, 0.1922, 0.9165], ["O", 0.152, 0.3828, 0.6388], ["N", 0.6636, 0.4317, 0.6879], ["O", 0.7794, 0.6278, 0.7906], ["Ta", 0.8337, 0.3205, 0.9397], ["Ta", 0.5157, 0.7722, 0.6746], ["O", 0.2334, 0.3218, 0.7364], ["N", 0.2103, 0.0931, 0.7581], ["O", 0.4486, 0.2685, 0.8019], ["Ta", 0.7641, 0.6257, 0.6791], ["Si", 0.3385, 0.5983, 0.7833], ["O", 0.8443, 0.4693, 0.7391], ["O", 0.1909, 0.9786, 0.8726], ["Si", 0.0472, 0.9839, 0.742], ["O", 0.9488, 0.9533, 0.639], ["O", 0.9626, 0.7099, 0.8924], ["Ta", 0.9041, 0.8117, 0.9128], ["O", 0.7115, 0.3559, 0.9614], ["Ta", 0.7842, 0.0409, 0.7238], ["O", 0.9967, 0.4739, 0.9609], ["Ta", 0.6595, 0.4316, 0.7277], ["O", 0.1998, 0.8398, 0.9633], ["Si", 0.6015, 0.7915, 0.8082], ["O", 0.1371, 0.9979, 0.8144], ["O", 0.6324, 0.7847, 0.9625], ["O", 0.9171, 0.8187, 0.8394], ["Ta", 0.0639, 0.9985, 0.8504], ["O", 0.3596, 0.6868, 0.7537], ["Ta", 0.3438, 0.9728, 0.6601], ["O", 0.3026, 0.4812, 0.9128], ["Ta", 0.3841, 0.8342, 0.7297], ["O", 0.8831, 0.3847, 0.633], ["O", 0.5233, 0.2052, 0.8516], ["Ta", 0.7911, 0.7487, 0.7586], ["O", 0.31, 0.6839, 0.9575], ["O", 0.6775, 0.8879, 0.6413], ["O", 0.8117, 0.6884, 0.96], ["O", 0.4713, 0.3435, 0.9052], ["Si", 0.3361, 0.8471, 0.9487], ["O", 0.4324, 0.7137, 0.8076], ["O", 0.9247, 0.9384, 0.8859], ["O", 0.9573, 0.2064, 0.7352], ["Ta", 0.2245, 0.9289, 0.7857], ["Ta", 0.0147, 0.5826, 0.7173], ["O", 0.1826, 0.2682, 0.7967], ["Si", 0.8407, 0.9928, 0.653], ["O", 0.7023, 0.0682, 0.7595], ["O", 0.378, 0.0069, 0.8123], ["O", 0.6524, 0.7737, 0.7765], ["O", 0.6483, 0.7086, 0.6781], ["Ta", 0.1592, 0.5009, 0.9316], ["O", 0.6672, 0.9593, 0.8128], ["O", 0.6997, 0.6954, 0.9154], ["O", 0.9357, 0.6914, 0.6985], ["Ta", 0.3033, 0.1722, 0.7153], ["O", 0.0074, 0.0319, 0.9612], ["N", 0.8742, 0.9441, 0.7425], ["N", 0.2082, 0.7382, 0.8561], ["O", 0.107, 0.0293, 0.7094], ["O", 0.8125, 0.1705, 0.96], ["Si", 0.7195, 0.1004, 0.7934], ["O", 0.0127, 0.5097, 0.6812], ["O", 0.4401, 0.4561, 0.6394], ["O", 0.1374, 0.6319, 0.9116], ["Si", 0.1463, 0.0754, 0.9422], ["O", 0.0105, 0.8346, 0.7584], ["Si", 0.6578, 0.6659, 0.9491], ["O", 0.4021, 0.4949, 0.7782], ["O", 0.1833, 0.7475, 0.7237], ["O", 0.8125, 0.22, 0.6916], ["O", 0.8444, 0.0016, 0.6868], ["O", 0.058, 0.1692, 0.8466], ["Ta", 0.9468, 0.3251, 0.6661], ["O", 0.4999, 0.9978, 0.6399], ["O", 0.9965, 0.3502, 0.9164], ["O", 0.8796, 0.1483, 0.6397], ["Ta", 0.3356, 0.3464, 0.9331], ["O", 0.48, 0.9672, 0.9622], ["N", 0.3034, 0.1822, 0.9589], ["Ta", 0.7837, 0.64, 0.8305], ["O", 0.3851, 0.5889, 0.6911], ["O", 0.0963, 0.925, 0.9262], ["Si", 0.1028, 0.3374, 0.7257], ["O", 0.9197, 0.5765, 0.8316], ["O", 0.3739, 0.9545, 0.7557], ["Si", 0.4978, 0.1661, 0.8169], ["O", 0.3675, 0.8294, 0.6847], ["N", 0.5803, 0.8908, 0.7121], ["O", 0.1874, 0.8346, 0.6411], ["N", 0.4654, 0.2997, 0.7406], ["O", 0.1819, 0.5095, 0.7979], ["N", 0.1515, 0.743, 0.7941], ["Ta", 0.0598, 0.2976, 0.8192], ["O", 0.8066, 0.63, 0.6403], ["O", 0.7261, 0.3123, 0.9037], ["O", 0.6511, 0.7105, 0.8299]]}, "definitions": "The barrier for holes is the channel's valence edge less the insulator's, and that for electrons is the insulator's conduction edge less the channel's. By our own rule, the glass's valence edge passes over one filled level for every 20 anions, which in oxides usually puts it 0.2 to 0.7 eV under the highest, and with nitrogen can put it further. Its conduction edge passes over up to as many empty levels that are spread over fewer than ten atoms.", "run_times": ["r²SCAN and HSE06 on the channel's crystal (4 atoms): 11 s on 16 vCPUs (Intel Xeon).", "melt, quench and vibrations of the glass with PET-MAD, 6 runs (107 atoms): 1,890 to 1,976 s each on 4 vCPUs (AMD EPYC).", "r²SCAN relaxation of the glass in the DFT code, 6 runs (107 atoms): 198 to 569 s each on 16 vCPUs (Intel Xeon).", "levels of the glass in the DFT code, once with HSE06 and twice with dielectric-dependent PBE0, 6 runs (107 atoms): 287 to 673 s each on 16 vCPUs (Intel Xeon).", "melt and quench of the insulator on the channel with PET-MAD, 10 runs (283 atoms): 1,094 to 1,608 s each on 16 vCPUs (AMD EPYC).", "r²SCAN relaxation of the stack in the DFT code, 10 runs (373 atoms): 420 to 761 s each on 16 vCPUs (Intel Xeon)."]}